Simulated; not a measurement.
{"molecule": "InCl2(iPr-amd)", "what": "The cross section and rate for the ionisation of dichloro(N,N'-diisopropylacetamidinato)indium by electrons, with its polarisability, in the gas", "formula": "C8H17Cl2InN2", "ligands": {"iPr-amd": "N,N'-diisopropylacetamidinato"}, "about": "Each species is calculated as one molecule in vacuum, in its lowest form found. Molecules are chosen to fill series, and some have never been made.", "series": ["The ions of MCl2(iPr-amd), in the gas", "The ions of InCl2X, in the gas"], "method": {"structure": "The lowest form found of the neutral, a singlet, from starts that the learned potential OrbMol-v2 proposed. It was relaxed in ωB97X-D3(BJ), in PySCF.", "cross_section": "The binary-encounter-Bethe (BEB) model of Kim and Rudd (Phys. Rev. A 50, 3954), a formula with no fitted constant, on the binding and kinetic energies of Hartree–Fock orbitals from PySCF 2.15.1. Those are in def2-TZVP. The level with the largest share (100%) of the orbital that ωB97X-D3(BJ)'s ion lacks is moved to ωB97M-V's vertical ionisation energy, as is any that lies above that, and the others keep Hartree–Fock's energies, which are often too deep. The rates depend strongly on those levels, so they're rougher than the peak. It's the total over all the ions that a collision gives, but leaves out excitation followed by autoionisation. Orbitals of like energies are listed together. Atoms beyond Ne have that basis uncontracted, and SBKJC core potentials, after Huo and Kim (Chem. Phys. Lett. 319, 576). Ionisation from those cores is left out.", "on_G₀W₀'s_levels": "The same sum, on ωB97X-D3(BJ)'s orbitals in that basis, with their binding energies from PySCF's G₀W₀ (density-fitted, by analytic continuation), and with no level moved. Each estimates a band of the photoelectron spectrum, without spin–orbit coupling, though beyond about 20 eV a real band often breaks up into satellites. Levels that DFT puts deeper than 40 eV only keep DFT's energies, and are marked so. A level's make-up is Löwdin's, in the free atoms' orbitals.", "dipole_and_polarisability": "ωB97M-V without its VV10 term, in PySCF, with all electrons in x2c-TZVPPall and diffuse functions. The polarisability is the electronic part alone, from the dipole in small static fields."}, "checks_against_measurements": ["On 13 measured peak cross sections of main-group molecules (etchants, CO2 and halides of Si, Ga, Ge and Sn), BEB on Hartree–Fock's levels is off by a mean of 1.54 Å² (20.6%), and it misses the limits that were set beforehand (20% in values, 50% in their differences, and 85% of those with the right sign). Its mean signed error is -9.8%, and its largest is 3.71 Å². Its differences between related molecules are 38% off, and 10 of the 11 that are clearly not zero have the right sign. On those 13, BEB on G₀W₀'s levels is off by 22.7%, and misses the limits too. On 7 more (alcohols, oxides of nitrogen and C2H2), which are too few to judge, the two are off by 12.5% and 20.6%, or 16.1% and 19.5% with a rough value for SiMe4.", "The rates, and the cross sections away from the peak, aren't checked.", "On 240 measured photoelectron bands up to 20 eV, of 50 small closed-shell molecules with no metal (matched in order), G₀W₀ is off by a mean of 0.24 eV (1.6%) and at most 1.0 eV, which passes the limit of 3% that was set beforehand. On 58 measured first bands of closed shells, many with heavy atoms, G₀W₀ is off by a mean of 0.15 eV (1.3%) and at most 0.5 eV, which passes the limit of 3% that was set beforehand. Radicals' aren't checked.", "On 16 measured polarisabilities (of hydrides, halides, three metallocenes and OsO4), ωB97M-V is off by a mean of 0.31 Å³ (3.6%), which passes the limit of 6% that was set beforehand, as do its trends. It had no case like this one, so this counts as unchecked."], "vertical_ionisation_energy_eV": {"ωB97M-V": 8.25, "PBE0-D3(BJ)": 8.07, "r²SCAN-D4": 7.99, "B2GP-PLYP-D3(BJ)": 8.32}, "Hartree–Fock_orbitals_[binding_eV,kinetic_eV,electrons]": [[9.5, 46.6, 2, "moved to the ionisation energy"], [11.6, 33.6, 4], [11.7, 24.1, 4], [12.4, 30.0, 4], [12.6, 32.4, 2], [13.1, 31.9, 2], [13.6, 37.2, 2], [13.8, 30.9, 4], [14.2, 31.1, 2], [14.4, 34.9, 2], [14.9, 28.8, 6], [15.0, 27.2, 2], [15.8, 29.5, 4], [16.3, 27.8, 2], [16.9, 28.3, 4], [17.4, 27.9, 2], [18.5, 33.3, 2], [19.1, 31.5, 2], [20.2, 36.4, 2], [21.5, 39.2, 2], [23.3, 40.5, 2], [25.7, 35.1, 4], [27.4, 59.5, 8], [28.5, 119.5, 2], [28.7, 102.4, 4], [29.5, 43.7, 2], [29.5, 72.3, 4], [32.5, 49.1, 2], [35.4, 48.8, 2], [97.9, 89.6, 6], [145.1, 59.6, 2], [306.4, 435.9, 16], [423.4, 601.8, 4]], "BEB_cross_section_Å²": {"10 eV": 0.289, "12 eV": 0.762, "15 eV": 3.44, "20 eV": 10.4, "30 eV": 20.8, "50 eV": 30.1, "70 eV": 32.4, "100 eV": 31.9, "200 eV": 25.7, "500 eV": 15.3, "1000 eV": 9.33}, "its_peak": {"eV": 78, "Å²": 32.5}, "BEB_rate_coefficient_for_Maxwellian_electrons_m³_per_s": {"kT = 2 eV": {"value": 6.3e-16, "with_the_methods'_highest_and_lowest_ionisation_energies": [6.2e-16, 6.9e-16]}, "kT = 3 eV": {"value": 5.3e-15, "with_the_methods'_highest_and_lowest_ionisation_energies": [5.2e-15, 5.5e-15]}, "kT = 5 eV": {"value": 3.7e-14, "with_the_methods'_highest_and_lowest_ionisation_energies": [3.7e-14, 3.8e-14]}, "kT = 10 eV": {"value": 2.1e-13, "with_the_methods'_highest_and_lowest_ionisation_energies": [2.1e-13, 2.1e-13]}}, "on_G₀W₀'s_levels": {"G₀W₀_levels_[binding_eV,kinetic_eV,electrons,make-up]": [[8.6, 48.7, 2, "83% N 2p"], [10.6, 34.9, 4, "64% Cl 3p, 20% N 2p"], [10.9, 25.1, 4, "97% Cl 3p"], [11.5, 31.2, 6, "50% Cl 3p"], [12.2, 32.1, 2, "48% C 2p, 24% Cl 3p"], [12.6, 37.8, 2, "57% C 2p, 23% H 1s"], [12.9, 31.9, 4, "56% C 2p, 31% H 1s"], [13.2, 32.1, 2, "49% C 2p, 30% H 1s"], [13.3, 35.9, 2, "44% C 2p, 31% H 1s"], [14.0, 27.5, 2, "35% Cl 3p, 25% C 2p"], [14.0, 29.3, 6, "55% C 2p, 34% H 1s"], [14.6, 30.3, 4, "64% C 2p, 26% H 1s"], [15.2, 28.7, 2, "60% C 2p, 32% H 1s"], [15.7, 29.0, 4, "66% C 2p, 24% H 1s"], [15.9, 28.4, 2, "57% C 2p"], [16.8, 33.8, 2, "55% C 2p"], [17.3, 31.7, 2, "54% C 2p, 24% N 2p"], [18.0, 36.2, 2, "39% C 2p"], [19.3, 40.6, 2, "30% C 2p, 27% H 1s"], [20.7, 42.0, 2, "29% C 2s, 23% N 2p"], [22.7, 36.1, 4, "48% C 2s, 32% H 1s"], [23.3, 75.1, 4, "50% In 4d, 32% Cl 3s"], [23.8, 72.3, 2, "34% In 4d, 22% C 2s"], [23.9, 83.6, 2, "56% In 4d"], [24.6, 75.5, 2, "47% In 4d, 24% C 2s"], [24.6, 120.9, 2, "99% In 4d"], [24.8, 87.9, 2, "60% In 4d"], [25.0, 52.6, 2, "53% Cl 3s, 39% In 4d"], [25.1, 59.3, 2, "47% Cl 3s, 46% In 4d"], [25.5, 41.7, 2, "55% C 2s"], [27.5, 49.0, 2, "37% N 2s, 26% C 2s"], [29.8, 49.5, 2, "40% N 2s, 32% C 2s"], [85.6, 89.8, 6, "100% In 4p", "DFT's"], [128.7, 60.4, 2, "99% In 4s", "DFT's"], [280.4, 435.5, 16, "99% C 1s", "DFT's"], [392.3, 601.3, 4, "100% N 1s", "DFT's"]], "BEB_cross_section_Å²": {"10 eV": 0.209, "12 eV": 1.22, "15 eV": 5.07, "20 eV": 13.3, "30 eV": 25.1, "50 eV": 35.0, "70 eV": 37.1, "100 eV": 36.1, "200 eV": 28.8, "500 eV": 17.0, "1000 eV": 10.3}, "its_peak": {"eV": 74, "Å²": 37.1}, "BEB_rate_coefficient_for_Maxwellian_electrons_m³_per_s": {"kT = 2 eV": 8.3e-16, "kT = 3 eV": 7e-15, "kT = 5 eV": 4.7e-14, "kT = 10 eV": 2.5e-13}, "agreement": "Its first level, at 8.57 eV, is 4% above ωB97M-V's vertical ionisation energy. Its peak is 14% above that on Hartree–Fock's levels, and its rate at kT = 3 eV is 33% above theirs."}, "in_ωB97M-V": {"dipole_moment_D": 6.59, "mean_polarisability_Å³": 26.2}, "atoms_in_ωB97X-D3(BJ)_Å": "In 0.000 0.000 0.000; Cl -1.517 1.732 -0.283; Cl 2.059 0.590 0.892; C -3.078 -2.469 1.356; C -1.575 -2.519 1.642; C -1.223 -1.779 2.931; N -0.815 -1.911 0.561; C -0.559 -2.439 -0.630; C -0.881 -3.855 -1.018; N 0.010 -1.576 -1.463; C 0.554 -1.882 -2.777; C 0.431 -0.633 -3.647; C 2.007 -2.350 -2.667; H -3.654 -2.911 2.185; H -3.402 -1.424 1.225; H -3.328 -3.018 0.435; H -1.265 -3.573 1.758; H -1.747 -2.217 3.794; H -0.140 -1.818 3.120; H -1.524 -0.720 2.854; H 0.008 -4.345 -1.439; H -1.236 -4.441 -0.163; H -1.662 -3.855 -1.794; H -0.049 -2.684 -3.240; H 1.016 0.194 -3.209; H -0.618 -0.307 -3.720; H 0.815 -0.817 -4.662; H 2.091 -3.255 -2.046; H 2.428 -2.573 -3.661; H 2.621 -1.564 -2.197", "run_times": ["ωB97X-D3(BJ) relaxations of a neutral species, with its vibrations, and its single points in four functionals and with spin–orbit coupling, and its ions at that structure, its Hartree–Fock orbitals and its dipole in small fields, in PySCF (30 atoms): 2,795 s on 16 vCPUs (AMD EPYC).", "ωB97X-D3(BJ) single points of a neutral and its cation, with the neutral's Hartree–Fock orbitals and G0W0 levels, in PySCF (30 atoms): 1,307 s on 32 vCPUs (AMD EPYC)."]}